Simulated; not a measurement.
{"formula": "MgZr4Zn5", "space_group": "P4/mmm", "property": "Bader charges", "method": {"name": "r²SCAN, with Bader's analysis of the density", "program": "our DFT code", "known_error": "In our tests on over 100 crystals, our DFT code's and VASP's mean charges of an element differed by 0.01 e in the median, and by about 0.3 e at most, in perchlorates, where our DFT code's match a calculation with all the electrons."}, "notes": ["Sites are numbered by element in the order of the structure's list, and are given only where an element's atoms differ by 0.05 e or more.", "A Bader charge is not an oxidation state: in a salt it's usually smaller, and in an alloy it also counts how the atoms share the space.", "Our own script averages the atoms' charges, and gives any maximum of the density on a bond between two like atoms of a non-metal or metalloid to those atoms.", "Electrons between the atoms, as in an electride, count as an atom's unless the density has a maximum there."], "structure": {"cell": {"a": 3.301, "c": 16.686}, "sites": [["Mg", "1a", 0, 0, 0], ["Zr", "2g", 0, 0, 0.1964], ["Zr", "2g", 0, 0, 0.3997], ["Zn", "1d", 0.5, 0.5, 0.5], ["Zn", "2h", 0.5, 0.5, 0.098], ["Zn", "2h", 0.5, 0.5, 0.3001]], "relaxed_in": "r²SCAN", "starting_structure": "a calculated one from the Alexandria database"}, "values": {"mean_charges_e": {"Mg": 1.54, "Zr": 1.09, "Zn": -1.18}, "charges_of_unlike_sites_e": {"Zn1": -1.09, "Zn2": -1.35, "Zn3": -1.06}, "mean_basin_volumes_Å3": {"Mg": 6.4, "Zr": 16.9, "Zn": 21.6}}, "ground_state": {"method": "r²SCAN", "program": "our DFT code", "energy_above_hull_meV_per_atom": 47, "magnetic_order": "none"}, "run_times": {"this_property": ["Our DFT code, r²SCAN single point with Bader charges (10 atoms, 484 k-points): 24 s on 4 vCPUs (AMD EPYC)."]}}